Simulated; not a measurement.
{"step": "AlH2(CH3)* → AlH2* + CH3*", "face": "RuAl(110)", "about": "Part of a network of reactions for the thermal atomic layer deposition of RuAl on itself. The slab was cut from the crystal at rev-vdW-DF2's lattice (a = 2.993 Å), and is 6.3 Å thick, with its lowest 50% of atoms held and Al and Ru outermost. In rev-vdW-DF2 its surface energy is 42% above that of the lowest face that was tried, (100), at chemical potentials midway between those of the film's equilibria with its two neighbouring solids. In rev-vdW-DF2's tests of this slab with Cl, CO and an adatom, a finer k-mesh than the energies' moved an energy of adsorption by up to 0.007 eV (0.4%), a wider cell (where the site was the same) by 0.01 eV (0.6%), and more held layers by 0.05 eV (2.7%), where the percentages are of those energies' mean size. The clean slab has no moment in rev-vdW-DF2, but r²SCAN+rVV10 has a magnetic state that is 1 meV an atom lower, which isn't used.", "method": "Plane-wave PAW DFT in our DFT code. rev-vdW-DF2 made the structures and vibrations, from starts that learned potentials proposed, and r²SCAN+rVV10, optB88-vdW and RPBE are single points on those structures. optB88-vdW is close kin to rev-vdW-DF2, so their agreement shows little, and RPBE has no dispersion, so it binds large fragments too weakly. A star marks what is adsorbed. Each fragment is alone in its cell on a clean face, where a film that grows is crowded and rough. Energies are electronic, with no zero-point energy unless they say so. The slab is Al32Ru32, with its lowest 32 atoms held, in a cell of 1.01 nm² by 25 Å, with a dipole correction. Its k-mesh is 2×2 shifted for structures and 3×3 for energies, which are extrapolated from a Gaussian smearing of 0.2 eV. Each energy had a search for lower electronic states. rev-vdW-DF2's also tested for a magnet, and the other methods have spin only where it found one. Wavenumbers are with the slab held still, so by the reduced mass the stretch of a bond to one of its atoms is too low, by up to about half where that atom is much the lighter. Reactants and products are each at their lowest found, and apart, from runs that aren't among those timed here. Free molecules and solids were relaxed in rev-vdW-DF2 too, in cells and meshes of their own, and each method has one cutoff for them and the slab. Atoms count as bonded within 1.22 times the sum of their covalent radii plus 0.1 Å, and hollows of different stacking aren't told apart.", "search": "The learned potential PET-MAD began 18 scans and 40 guesses with the bonds half made, and refined the lowest, which it also tried at 24 other places. Another learned potential climbed from 32 copies of the lowest tops. A second search began from a low pose of AlH2(CH3)* that DFT had relaxed, and DFT also tried pulling that apart. DFT tried 2 of the lowest paths, and a lower one may exist. Moves between sites and conformers are taken to be faster than the step. One calculator jumped between all these structures, which is the likely cause of any warning on its trajectory's energy.", "known_errors": ["Against 15 barriers of small molecules on Ru, Rh, Ir and NiAl, derived from measurements (three are those of functionals that match molecular beams, one of them RPBE), the mean absolute error was 0.41 eV (46% of the mean size) in rev-vdW-DF2, 0.50 (55%) in r²SCAN+rVV10, 0.35 (39%) in optB88-vdW and 0.16 (18%) in RPBE. On average rev-vdW-DF2 put the 7 from the gas 0.56 eV (77%) too low, the 5 splittings on the surface 0.29 eV (31%) too low and the 3 recombinations 0.28 eV (22%) too high. In rev-vdW-DF2, 29 differences between them of over 0.2 eV (0.87 on average) were 58% off, and 86% had the right sign. So rev-vdW-DF2 missed our pass mark (0.2 eV and 25%, with differences under 50% off and 85% right in sign). RPBE met it. Trends between faces are barely tested. No measured case had a halogen, a precursor or a large ligand, or was on Mo or a silicide.", "In all 26 whole reactions that were checked against tabulated enthalpies (of metal halides, carbonyls and RuO₄), all four methods put the way from the gaseous precursor to the film too far uphill, by a mean 1.6 to 1.9 eV a molecule (47% to 57% of the mean size). Their spread doesn't show this error, and how it's shared among the steps is unknown.", "A random 162 steps were searched again on PET-MAD alone, about three times as hard and from another seed. In rev-vdW-DF2 its top was over 0.1 eV lower (about 14% of a typical barrier) in 24, and that much higher in 11. Only 10 of the lower ones were converged saddles that lead to the products, and those were at most 0.5 eV lower.", "As a test of the program alone, VASP made r²SCAN+rVV10 single points on the same structures for 1099 steps of smaller fragments without spin. Its barriers differed from our DFT code's by a mean 0.004 eV (0.6% of their mean size), and by at most 0.03."], "outcome": "On the lowest proposed path DFT found no saddle, and its start relaxed straight to the products. The top is no stationary point: DFT relaxed it with its reacting coordinates held where PET-MAD's path was highest, and with springs on any other bond within the adsorbate that was about to part.", "top_above_the_reactants_eV": {"rev-vdW-DF2": 1.22, "r²SCAN+rVV10": 1.32, "optB88-vdW": 1.17, "RPBE": 1.38, "range": "0.21 eV, 17% of their mean size (0.15 eV without RPBE)"}, "top_above_the_free_molecule_eV": {"rev-vdW-DF2": -2.72, "r²SCAN+rVV10": -3.1, "optB88-vdW": -2.59, "RPBE": -1.99, "range": "1.11 eV, 43% of their mean size (0.51 eV without RPBE)", "signs": "agree"}, "reaction_energy_eV": {"rev-vdW-DF2": 0.8, "r²SCAN+rVV10": 0.84, "optB88-vdW": 0.85, "RPBE": 1.12, "range": "0.32 eV, 35% of their mean size (0.05 eV without RPBE)", "signs": "agree"}, "rates": {"about": "By transition-state theory, at kT/h over the highest in free energy of the top and the two sides, with no tunnelling, diffusion or count of equivalent paths. Where two fragments meet, a constant is per site, and is to be multiplied by both coverages. The adsorbate's atoms vibrate harmonically on a rigid slab, with imaginary modes and those under 50 cm⁻¹ raised to that, which understates the entropy of what is loosely bound.", "°C": [200, 300, 400], "forward": {"rev-vdW-DF2_zero_point_change_to_the_top_eV": 0.0, "rev-vdW-DF2_prefactor_over_the_top_at_300_°C_per_s": "4.1e+11", "log10_rate_constant_per_s": {"rev-vdW-DF2": [-1.3, 0.9, 2.5], "r²SCAN+rVV10": [-2.4, 0.0, 1.7], "optB88-vdW": [-0.8, 1.4, 2.9], "RPBE": [-3.0, -0.5, 1.3], "range": [2.2, 1.9, 1.6], "range_without_RPBE": [1.6, 1.4, 1.2]}}, "backward": {"rev-vdW-DF2_zero_point_change_to_the_top_eV": 0.04, "rev-vdW-DF2_prefactor_over_the_top_at_300_°C_per_s": "1.1e+13", "log10_rate_constant_per_s": {"rev-vdW-DF2": [8.2, 9.1, 9.7], "r²SCAN+rVV10": [7.5, 8.5, 9.2], "optB88-vdW": [9.2, 9.9, 10.4], "RPBE": [9.9, 10.5, 10.9], "range": [2.4, 2.0, 1.7], "range_without_RPBE": [1.7, 1.4, 1.2]}}, "from_the_gas": {"about": "Of an ideal gas that is trapped at every collision, and then either leaves or takes this step, on 15 sites a nm².", "collisions_per_site_and_s_at_10_Pa": [12000.0, 11000.0, 10000.0], "log10_chance_per_collision": {"rev-vdW-DF2": [0.0, 0.0, 0.0], "r²SCAN+rVV10": [0.0, 0.0, 0.0], "optB88-vdW": [0.0, 0.0, 0.0], "RPBE": [0.0, 0.0, 0.0], "range": [0.0, 0.0, 0.0], "range_without_RPBE": [0.0, 0.0, 0.0]}}}, "in_rev-vdW-DF2": {"apart": {"AlH2(CH3)*": "Al to 2 Al and 2 Ru; H to 1 Ru (×2)", "AlH2*": "Al to 2 Al and 2 Ru; H to 1 Ru", "CH3*": "C to 1 Al and 2 Ru"}, "along_the_path": {"top": {"eV_against_the_top_on_the_structures_mesh": 0.0, "parting_Al1–C2_Å": 2.06, "bonded": "Al to 1 Al and 2 Ru; C to 1 Ru; H to 1 Ru"}, "after": {"eV_against_the_top_on_the_structures_mesh": -0.43, "parting_Al1–C2_Å": 3.02, "bonded": "Al to 2 Al and 2 Ru; C to 2 Ru; H to 1 Ru (×2)"}}, "at_the_top": {"bonds_to_the_slab_Å": {"Al1–Ru(s)": [2.5, 2.59], "Al1–Al(s)": [2.75], "C2–Ru(s)": [2.45], "H7–Ru(s)": [1.69]}, "own_bonds_Å": {"Al1–C2": 2.06, "C2–H3": 1.1, "C2–H4": 1.1, "C2–H5": 1.1, "Al1–H6": 1.59, "Al1–H7": 1.89}, "bader_charge_e": 0.3, "bader_charges_e": {"Al1": 2.04, "C2": -0.69, "H3": 0.03, "H4": 0.03, "H5": 0.02, "H6": -0.71, "H7": -0.42}, "work_function_eV": {"clean": 4.91, "with_it": 4.86}, "d_band_centre_of_the_bonded_atoms_when_clean_eV": -0.83, "largest_move_of_a_slab_atom_Å": 0.21, "wavenumbers_cm-1": "78i 94 130 158 223 275 297 330 452 498 644 684 831 1140 1354 1375 1677 1847 2881 2932 3001", "structure_Å": "Al1 0.00 0.00 2.09; C2 1.77 0.93 2.58; H3 2.58 1.52 2.13; H4 1.33 1.59 3.34; H5 2.27 0.08 3.07; H6 -0.93 0.21 3.37; H7 -0.31 -1.82 1.70; Al(s) -1.27 1.10 -0.09; Ru(s) 1.33 1.13 0.17; Ru(s) -0.43 -1.41 0.07"}}, "notes": ["No barrier was sought between the gas and its adsorbed state."], "run_times": ["a search for a fragment's poses with the learned potential PET-MAD (71 atoms): 119 s on 16 vCPUs (Intel Xeon).", "a search for a step's saddles with the learned potential PET-MAD, 2 runs (71 atoms): 1,529 to 2,024 s each on 16 vCPUs (AMD EPYC, Intel Xeon).", "rev-vdW-DF2 search for a saddle and its ends in our DFT code, with the learned potential PET-MAD choosing the steps, 4 runs (71 atoms): 243 to 708 s each on 16 vCPUs (Intel Xeon).", "rev-vdW-DF2 relaxation of a slab in our DFT code (64 atoms): 22 s on 16 vCPUs (AMD EPYC).", "rev-vdW-DF2 single point on a slab in our DFT code, with a search for lower electronic states, 3 runs (64 to 71 atoms): 15 to 615 s each on 16 vCPUs (AMD EPYC, Intel Xeon).", "r²SCAN+rVV10 single point on a slab in our DFT code, with a search for lower electronic states, 2 runs (64 to 71 atoms): 202 to 271 s each on 16 vCPUs (Intel Xeon).", "optB88-vdW single point on a slab in our DFT code, with a search for lower electronic states, 2 runs (64 to 71 atoms): 29 to 103 s each on 16 vCPUs (AMD EPYC, Intel Xeon).", "RPBE single point on a slab in our DFT code, with a search for lower electronic states, 2 runs (64 to 71 atoms): 24 to 98 s each on 16 vCPUs (AMD EPYC, Intel Xeon).", "searches for saddles and their ends with a learned potential, and not DFT (71 atoms): 19 s on one shared H100.", "rev-vdW-DF2 force constants of an adsorbate by finite differences in our DFT code, 2 runs (71 atoms): 160 to 865 s each on 16 vCPUs (AMD EPYC, Intel Xeon)."]}